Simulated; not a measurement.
{"formula": "NaLi2NpO4", "space_group": "Cm", "property": "magnetic ground state among collinear orders", "method": {"name": "r²SCAN", "program": "dft", "known_error": "On compounds of Ce, Yb and the actinides in our tests, it told rightly whether a magnet has a net moment or is an antiferromagnet in 29 of 41, and gave moments to 30 of 43 that have no magnetic order."}, "notes": ["The moments are spins alone, and a site's is that within a sphere whose radius is about 0.4 of its atom's shortest bond.", "A label such as O2 counts that element's sites, in the structure's order.", "The values with spin–orbit coupling rest on a further run, with no atom moved and the spins started along c. All the others leave it out. A small change in an actinide's spin doesn't show that the coupling matters little.", "The crystal's structure is within 0.1 Å of space group Imm2.", "A partly filled 5f shell has several states in r²SCAN, and a calculation can end in one that is up to 0.1 eV per atom above the lowest, with another gap and another ranking of the magnetic orders. An order of the 5f electrons can distort a crystal far more here than it really does: in our tests it strained a cubic one by 3.5%.", "The moments on neptunium are the spins alone, without the orbital moment, which opposes the spin and is usually as large or larger. The real moments on neptunium, and their order, may be quite different, or they may vanish.", "r²SCAN puts the filled 5f levels of neptunium too high and the empty ones too low, so the real gap may be much wider than r²SCAN's, as it was by 1.5 to 2 eV in our tests of three dioxides.", "With spin–orbit coupling a gap in r²SCAN is usually too narrow, so it needn't be nearer the real one than the gap without."], "caution": "Some of these results are doubtful; see the notes after them.", "values": {"magnetic_order": "antiferromagnetic", "kind_of_order_is_decided_in_this_method": true, "net_moment_μB_per_formula_unit": 0.0, "site_moments_μB": {"Np": [1.68, -1.68], "O2": [0.08, -0.08], "O4": [0.08, -0.08]}, "with_spin_orbit": {"sizes_of_spin_moments_μB": {"Np": 1.54}}, "without_it_on_the_same_k_points": {"sizes_of_spin_moments_μB": {"Np": 1.68}}, "list_of_orders_from_another_structure_or_filling": [{"order": "the ground state's order (spins opposed in half of the Np–Np pairs at 4.52 Å and half at 5.47 Å)", "energy_meV_per_magnetic_atom": -166}, {"order": "spins opposed in all of the Np–Np pairs at 4.52 Å and half at 5.47 Å", "energy_meV_per_magnetic_atom": -11.5}, {"order": "parallel spins", "energy_meV_per_magnetic_atom": 0}, {"order": "spins opposed in none of the Np–Np pairs at 4.52 Å and all at 5.47 Å", "energy_meV_per_magnetic_atom": 1.8}]}, "structure": {"cell": {"a": 9.983, "b": 4.549, "c": 4.502, "beta": 116.36}, "sites": [["Na", "2a", 0, 0, 0], ["Li", "2a", 0.2781, 0, 0.7778], ["Li", "2a", 0.495, 0, 0.5003], ["Np", "2a", 0.7439, 0, 0.2419], ["O", "2a", 0.2611, 0, 0.2566], ["O", "2a", 0.5213, 0, 0.0132], ["O", "2a", 0.7366, 0, 0.7343], ["O", "2a", 0.9618, 0, 0.4641]], "relaxed_in": "r²SCAN", "starting_structure": "a calculated one from the Alexandria database"}, "ground_state": {"method": "r²SCAN", "program": "dft", "energy_above_hull_meV_per_atom": 40}, "notes_on_the_results": {"notes": ["By their coarse meshes of k-points, the list's energies can be several meV off.", "The crystal's relaxation began in space group I-4m2 with 8 atoms in the primitive cell, and didn't keep that symmetry.", "Spins are opposed in all of the Np–Np pairs at 4.50 Å and in none at 4.55 Å. The spins form alternating (001) layers, 4.0 Å apart. In the usual tetragonal axes of the undistorted crystal, they are (101) layers. The pairs that O bridges at over 140° are Np–O–Np at 4.50 Å (177°), all opposed; and Np–O–Np at 4.55 Å (172°), all parallel.", "This is the lowest state found from five collinear starts. The list's distances and energies, per Np, are from rougher runs with fewer k-points, on the structure to which parallel spins first relaxed. With the two compared states relaxed and with the full k-points, this state lies 2.1 meV per Np below parallel spins. The list leaves out the state without moments, which lies at +616. In the list, the state at 0 is a metal.", "Parallel spins gain 178 meV per Np by a distortion that changes the crystal's symmetry, to which an opposed order led, and the comparison allows for that. Much of that gain may come from another filling of the f orbitals, and not from the atoms' moves.", "The list is from before parallel spins gained 178 meV per Np, so its differences hold much of that gain, and aren't couplings of the spins."]}}